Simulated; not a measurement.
{"formula": "CoNb3S6", "space_group": "P6_322", "property": "orbital make-up of the electronic states", "method": {"name": "r²SCAN, with Löwdin's projections of the states", "program": "our DFT code", "known_error": "In our tests on 61 crystals, our DFT code and VASP agreed within 0.05 eV on a centre and 1 point on a share nine times in ten, but another choice of orbitals often changes a share by 10 to 60% of itself, and typically moves a centre by 0.1 eV, or by 0.3 for an early metal's d and 0.7 for a metal's p."}, "notes": ["Our DFT code projects the states on free atoms' orbitals, made orthogonal by Löwdin's method, and our own script averages over energy, so counts and shares are approximate.", "A shell's centre is the mean energy of the middle 80% of its filled states, over all its element's atoms, and its marks are the means around their 10% and 90% points. Its count includes its share of the bonds, so a formally empty shell has one too.", "Energies are from the Fermi level, and states are counted down to −12 eV, or −17 for Nb 4d and S 3p. A shell may have gaps between its marks, so its centre is a mean and needn't be a level. Weight in a distant band can pull a mark far out, and the centre too.", "Densities of states are of both spins, and are converged to about 5%, except beside narrow peaks and in dips. Those at the Fermi level are averaged over about 0.1 eV, so beside a steep edge they take in its tail.", "The rest of the states lies in shells that aren't named, such as most elements' outer s, or in no orbital, as between the atoms. Most metals' empty p shells aren't projected on, so their neighbours' counts and shares take in part of that weight.", "The remaining notes are on the crystal's structure and ground state.", "Without a U, r²SCAN can turn an insulating sulfide or selenide with moments into a metal, as r²SCAN did GaV₄S₈ in our tests, though most such metals had no gap in HSE06 either.", "r²SCAN can give a metal moments that are too large, or that the real one lacks, and can choose the wrong order."], "caution": "The crystal's structure or ground state is in some doubt; see the notes after the results.", "structure": {"cell": {"a": 5.802, "c": 11.982}, "sites": [["Co", "2c", "1/3", "2/3", 0.25], ["Nb", "2a", 0, 0, 0], ["Nb", "4f", "1/3", "2/3", 0.5019], ["S", "12i", 0.0015, 0.3336, 0.3701]], "relaxed_in": "r²SCAN", "starting_structure": "a calculated one from the Materials Project"}, "values": {"filled_shells": {"Co 3d": {"electrons_per_atom": 7.6, "centre_eV": -2.39, "lower_mark_eV": -5.0, "upper_mark_eV": -0.8}, "Nb 4d": {"electrons_per_atom": 4.1, "centre_eV": null, "lower_mark_eV": null, "upper_mark_eV": -0.4}, "S 3p": {"electrons_per_atom": 4.5, "centre_eV": -3.85, "lower_mark_eV": -5.9, "upper_mark_eV": -1.7}}, "states_at_the_fermi_level_per_eV_per_atom": 0.37, "mean_states_per_eV_per_atom_in_ranges_from_the_fermi_level": {"−1.5 to 0 eV": 0.57, "−0.3 to 0 eV": 0.46, "0 to 0.3 eV": 0.26, "0 to 1.5 eV": 0.19}, "shares_at_the_fermi_level_percent": {"Nb 4d": 64, "S 3p": 21, "Co 3d": 10, "the rest": 5}, "states_at_the_fermi_level_per_eV_per_atom_of_its_element": {"Co 3d": 0.38, "Nb 4d": 0.78, "S 3p": 0.13}}, "ground_state": {"method": "r²SCAN", "program": "our DFT code", "energy_above_hull_meV_per_atom": 0, "magnetic_order": "antiferromagnetic"}, "notes_on_the_results": {"notes": ["Part of Nb 4d lies far down, among the s bands, which pull its lower mark down to −9.2 eV, and can pull its centre too, which comes out at −3.14 eV, so neither is given as a value.", "Within 1.5 eV of the Fermi level the density of states, per eV and atom and averaged over about 0.1 eV, is highest (0.99) at −1.00 eV. It stays above half of that from −1.13 to −0.33 eV. Within 1.5 eV of the Fermi level it is lowest (0.065) at +1.10 eV.", "The remaining notes are on the crystal's structure and ground state.", "In its magnetic order, a distortion shifts atoms by up to 0.01 Å, which is averaged out in the structure that is given."]}, "run_times": {"this_property": ["Our DFT code, r²SCAN single point with density of states (40 atoms, 72 k-points, 504-point k-mesh for the density of states, spin-polarised): 18 min on 16 vCPUs (AMD EPYC)."]}}